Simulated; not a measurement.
{"material": "P-62m Pt₂Ge(11-21) on P6₃/mmc Ti₃Al(0001)", "family": "joints between two conductors", "design": {"substrate": "Ti3Al", "film": "Pt2Ge", "fit": 1}, "method": "One abrupt interface between two stoichiometric slabs in vacuum, at 0 K, with the film strained to the substrate. Indices are on the axes of each space group's standard setting. Each crystal was relaxed beforehand in r²SCAN+rVV10 in VASP. The learned potential PET-MAD ranked its faces and endings, and with D3 chose the arrangement, and but for magnetic metals and some other magnets set the film's thinning and inner displacements and each slab's far face, which DFT holds as they are. r²SCAN+rVV10 in our DFT code (PAW, 480 eV, dipole correction) relaxed up to 6 Å on each side of the interface, and the same atoms of each slab alone, for up to three pairs of endings. The values are those of the pair with the highest work of separation less the cost of its two cuts, which is the potential's less what the bare slabs gain in DFT.", "check_against_measurements": {"summary": "The works were compared with published values for 30 pairs. The 6 pairs of solid elements, whose values rest on estimated surface energies, were 0.27 J/m² off (root mean square), but the 24 of a metal on a carbide, nitride or boride, mostly measured as liquid drops and then raised by 28% (the median by which the solid metals' calculated surface energies exceed their liquids' measured surface tensions), were 1.3 J/m² too high on average, and their differences hardly beat predicting none (1.15 against 1.26 J/m²). The work functions of 41 faces, nearly all of elements, were 0.31 eV off, and 0.11 eV too low on average. Works between other compounds, and the distance, are unchecked. About a fifth of the library was added after this comparison: most of its magnets, ordered alloys and semimetals, every crystal of over 24 atoms, and those with Pr, Nd or a noble gas.", "properties": {"work of separation": {"bar": "missed, with an error in a change of 1.18 J/m², against a bar of 0.45 and 1.44 for predicting no change", "least_change_taken_as_resolved": "1.45 J/m²"}, "contact potential": {"bar": "missed, with an error in a change of 0.41 eV, against a bar of 0.30 and 0.82 for predicting no change", "least_change_taken_as_resolved": "0.45 eV"}}}, "warnings": ["Nothing tests how far the two crystals would react in time, or whether this interface could be grown. Other faces, endings or oxygen contents can give very different values."], "caution": "Some of these results are doubtful; see the notes after them.", "substrate": {"formula": "Ti3Al", "space_group": "P6_3/mmc", "lattice_lengths_A": [5.74, 5.74, 4.624], "face": "(0001)", "cells_in_the_ending": 1, "outer_planes_before_relaxing": "Ti₃Al, Ti₃Al at 2.3 Å", "on_the_relaxed_bare_face": "each element's outermost atom lies at a depth of 0.0 Å for Al and 0.1 Å for Ti", "bare_work_function_eV": 4.35}, "film": {"formula": "Pt2Ge", "space_group": "P-62m", "lattice_lengths_A": [6.712, 6.712, 3.548], "face": "(11-21)", "cells_in_the_ending": 1, "outer_planes_before_relaxing": "Pt₂Ge₂, Pt₃ at 0.7 Å, PtGe at 1.1 Å, Pt₂Ge₂ at 2.6 Å", "on_the_relaxed_bare_face": "each element's outermost atom lies at a depth of 0.0 Å for Pt and 0.0 Å for Ge", "note": "The lattice lengths are the unstrained crystal's, and the bare levels the strained film's.", "bare_work_function_eV": 5.27}, "fit": "2 cells of Pt₂Ge(11-21) on 4 of Ti₃Al(0001), with [11-2-6] along [1-100], in 114.2 Å² and 170 atoms; the film is strained by +1.8% and −1.2% in the plane and +0.1% along its normal", "values": {"work_of_separation_J_per_m2": 4.61, "shortest_distance_across_A": 2.48, "contact_potential_eV": 0.92}, "standard_errors": {}, "definitions": {"work_of_separation_J_per_m2": "The energy to part the interface into two relaxed slabs, with the film still strained.", "shortest_distance_across_A": "The shortest distance between an atom of the substrate and one of the film.", "contact_potential_eV": "The film's work function less the substrate's, on the bare faces that join."}, "search": ["the learned potential PET-MAD, with D3's dispersion, relaxed 32 placings, and has a work of separation of 4.62 J/m² for this one", "Ti₃Al ends, before relaxing and in one cell of its face, in Ti₃Al, Ti₃Al at 2.3 Å", "Pt₂Ge ends, before relaxing and in one cell of its face, in Pt₂Ge₂, Pt₃ at 0.7 Å, PtGe at 1.1 Å, Pt₂Ge₂ at 2.6 Å"], "other_endings": [], "bonding": "shortest distance across 2.48 Å (Pt–Al, the film's atom first); contacts within 1.17 times their covalent radii and 0.7 Å of both atoms' shortest: Pt–Al 8.8 per nm² at 2.48–2.94 Å, Pt–Ti 22.8 per nm² at 2.55–3.07 Å, Ge–Ti 11.4 per nm² at 2.65–3.20 Å", "structure": {"cell_A": [[0.0, 9.943, 0.0], [-11.481, 0.0, 0.0], [0.0, 0.0, 35.84]], "symbols": "Ti Ti Ti Al Ti Ti Ti Al Ti Ti Ti Al Ti Ti Ti Al Ti Ti Ti Al Ti Ti Ti Al Ti Ti Ti Al Ti Ti Ti Al Ti Ti Ti Al Ti Ti Ti Al Ti Ti Ti Al Ti Ti Ti Al Ti Ti Ti Al Ti Ti Ti Al Ti Ti Ti Al Ti Ti Ti Al Ti Ti Ti Al Ti Ti Ti Al Ti Ti Ti Al Ti Ti Ti Al Ge Pt Pt Pt Pt Pt Pt Ge Ge Ge Pt Pt Pt Pt Pt Pt Ge Ge Ge Pt Pt Pt Pt Pt Pt Ge Ge Ge Pt Pt Pt Pt Pt Pt Ge Ge Ge Pt Pt Pt Pt Pt Pt Ge Ge Ge Pt Pt Pt Pt Pt Pt Ge Ge Ge Pt Pt Pt Pt Pt Pt Ge Ge Ge Pt Pt Pt Pt Pt Pt Ge Ge Ge Pt Pt Pt Pt Pt Pt Ge Ge Ge Pt Pt Pt Pt Pt Pt Ge Ge", "substrate_atoms": 80, "positions_from_the_learned_potential_A": [[-4.22, 0.87, 7.09], [-2.87, 3.21, 7.09], [-1.53, 0.88, 7.09], [-5.74, 3.31, 6.99], [-4.32, 4.13, 9.32], [-5.74, 1.68, 9.32], [-7.15, 4.13, 9.32], [-2.87, 1.66, 9.37], [-4.28, 0.85, 11.66], [-2.87, 3.28, 11.66], [-1.46, 0.85, 11.66], [-5.74, 3.31, 11.66], [-4.32, 4.17, 13.94], [-5.68, 1.67, 13.96], [-7.14, 4.06, 13.96], [-2.88, 1.67, 13.98], [-4.24, 0.91, 16.44], [-2.8, 3.44, 16.18], [-1.5, 0.82, 16.15], [-5.72, 3.32, 16.14], [-7.09, 5.85, 7.09], [-5.74, 8.18, 7.09], [-4.4, 5.85, 7.09], [-8.61, 8.28, 6.99], [-7.2, 9.1, 9.32], [-8.61, 6.66, 9.32], [-10.02, 9.1, 9.32], [-5.74, 6.63, 9.37], [-7.15, 5.82, 11.66], [-5.74, 8.25, 11.66], [-4.34, 5.82, 11.66], [-8.61, 8.29, 11.66], [-7.22, 9.06, 13.92], [-8.65, 6.64, 13.95], [-10.03, 9.13, 13.92], [-5.76, 6.63, 13.95], [-7.27, 5.74, 16.12], [-5.79, 8.25, 16.22], [-4.43, 5.79, 16.25], [-8.58, 8.29, 16.11], [-9.96, 0.87, 7.09], [-8.61, 3.21, 7.09], [-7.27, 0.88, 7.09], [-0.0, 3.31, 6.99], [-10.07, 4.13, 9.32], [-11.48, 1.68, 9.32], [-1.41, 4.13, 9.32], [-8.61, 1.66, 9.37], [-10.02, 0.85, 11.66], [-8.61, 3.28, 11.66], [-7.21, 0.85, 11.66], [-0.0, 3.31, 11.66], [-10.03, 4.15, 14.06], [-11.47, 1.7, 13.98], [-1.36, 4.11, 13.94], [-8.61, 1.66, 13.96], [-10.03, 0.79, 16.22], [-8.6, 3.16, 16.34], [-7.1, 0.81, 16.11], [-11.47, 3.3, 16.28], [-1.35, 5.85, 7.09], [-0.0, 8.18, 7.09], [-10.14, 5.85, 7.09], [-2.87, 8.28, 6.99], [-1.45, 9.1, 9.32], [-2.87, 6.66, 9.32], [-4.28, 9.1, 9.32], [-11.48, 6.63, 9.37], [-1.41, 5.82, 11.66], [-0.0, 8.25, 11.66], [-10.08, 5.82, 11.66], [-2.87, 8.29, 11.66], [-1.5, 9.07, 13.95], [-2.9, 6.67, 13.99], [-4.28, 9.14, 14.05], [-11.46, 6.64, 13.96], [-1.39, 5.83, 16.11], [-0.0, 8.36, 16.18], [-10.08, 5.86, 16.43], [-2.91, 8.23, 16.34], [-4.35, 2.69, 28.85], [-4.33, 5.18, 28.61], [-5.83, 0.67, 28.34], [-2.89, 0.66, 28.35], [-4.37, 8.09, 28.36], [-7.84, 8.57, 27.9], [-0.83, 8.59, 27.88], [-6.36, 6.49, 28.31], [-2.34, 6.54, 28.32], [-4.34, 9.6, 26.46], [-4.31, 2.25, 26.32], [-5.95, 7.46, 26.04], [-2.75, 7.47, 26.04], [-4.34, 5.1, 25.9], [-7.85, 5.41, 25.6], [-0.79, 5.47, 25.55], [-0.55, 8.26, 25.33], [-8.11, 8.33, 25.35], [-4.34, 6.94, 24.1], [-4.32, 9.54, 23.93], [-5.92, 4.94, 23.57], [-2.75, 4.96, 23.55], [-4.32, 2.49, 23.52], [-2.13, 7.79, 23.18], [-6.54, 7.8, 23.18], [-0.51, 5.71, 23.02], [-8.15, 5.79, 23.01], [-4.35, 4.2, 21.65], [-4.41, 6.85, 21.44], [-0.15, 7.17, 21.12], [-8.52, 7.19, 20.98], [-4.29, 9.67, 21.12], [-2.25, 5.12, 20.74], [-6.55, 5.01, 20.86], [-6.29, 8.16, 20.54], [-2.42, 7.99, 20.57], [-10.18, 6.26, 19.23], [-4.24, 3.5, 18.28], [-6.07, 9.75, 18.47], [-2.6, 9.51, 18.45], [-4.53, 7.45, 18.43], [-7.38, 7.32, 18.21], [-0.94, 7.29, 18.33], [-5.98, 5.27, 18.51], [-2.82, 5.58, 18.39], [-10.09, 7.66, 28.85], [-10.07, 0.21, 28.61], [-0.08, 5.64, 28.34], [-8.63, 5.64, 28.35], [-10.11, 3.12, 28.36], [-2.1, 3.6, 27.9], [-6.57, 3.62, 27.88], [-0.62, 1.52, 28.31], [-8.08, 1.57, 28.32], [-10.08, 4.63, 26.46], [-10.05, 7.23, 26.32], [-0.21, 2.48, 26.04], [-8.49, 2.49, 26.04], [-10.08, 0.13, 25.9], [-2.11, 0.44, 25.6], [-6.53, 0.5, 25.55], [-6.29, 3.29, 25.33], [-2.37, 3.36, 25.35], [-10.08, 1.96, 24.1], [-10.06, 4.57, 23.93], [-0.18, 9.91, 23.57], [-8.49, 9.93, 23.55], [-10.06, 7.46, 23.52], [-7.87, 2.82, 23.18], [-0.8, 2.83, 23.18], [-6.25, 0.76, 22.99], [-2.4, 0.8, 23.05], [-10.09, 9.18, 21.64], [-10.14, 1.88, 21.43], [-5.87, 2.17, 21.02], [-2.75, 2.24, 21.1], [-10.06, 4.72, 21.12], [-7.99, 0.12, 20.74], [-0.8, 0.05, 20.82], [-0.55, 3.19, 20.55], [-8.16, 3.04, 20.56], [-4.22, 1.28, 19.25], [-9.82, 8.47, 18.25], [-0.45, 4.65, 18.37], [-8.44, 4.64, 18.51], [-10.33, 2.44, 18.42], [-1.8, 2.22, 18.33], [-6.75, 2.43, 18.26], [-0.14, 0.22, 18.45], [-8.52, 0.71, 18.41]], "relaxed_positions_A": [[-4.22, 0.87, 7.09], [-2.87, 3.21, 7.09], [-1.53, 0.88, 7.09], [-5.74, 3.31, 6.99], [-4.32, 4.13, 9.32], [-5.74, 1.68, 9.32], [-7.15, 4.13, 9.32], [-2.87, 1.66, 9.37], [-4.28, 0.85, 11.66], [-2.87, 3.28, 11.66], [-1.46, 0.85, 11.66], [-5.74, 3.31, 11.66], [-4.33, 4.17, 13.97], [-5.68, 1.67, 13.97], [-7.16, 4.06, 13.99], [-2.88, 1.66, 13.97], [-4.25, 0.87, 16.43], [-2.82, 3.36, 16.21], [-1.51, 0.8, 16.16], [-5.72, 3.32, 16.19], [-7.09, 5.85, 7.09], [-5.74, 8.18, 7.09], [-4.4, 5.85, 7.09], [-8.61, 8.28, 6.99], [-7.2, 9.1, 9.32], [-8.61, 6.66, 9.32], [-10.02, 9.1, 9.32], [-5.74, 6.63, 9.37], [-7.15, 5.82, 11.66], [-5.74, 8.25, 11.66], [-4.34, 5.82, 11.66], [-8.61, 8.29, 11.66], [-7.2, 9.07, 13.94], [-8.66, 6.65, 13.95], [-10.01, 9.13, 13.93], [-5.75, 6.63, 13.94], [-7.24, 5.76, 16.13], [-5.77, 8.22, 16.23], [-4.42, 5.77, 16.25], [-8.57, 8.27, 16.12], [-9.96, 0.87, 7.09], [-8.61, 3.21, 7.09], [-7.27, 0.88, 7.09], [-0.0, 3.31, 6.99], [-10.07, 4.13, 9.32], [-11.48, 1.68, 9.32], [-1.41, 4.13, 9.32], [-8.61, 1.66, 9.37], [-10.02, 0.85, 11.66], [-8.61, 3.28, 11.66], [-7.21, 0.85, 11.66], [0.0, 3.31, 11.66], [-10.06, 4.15, 14.08], [-11.47, 1.68, 13.99], [-1.39, 4.09, 13.97], [-8.61, 1.66, 13.96], [-10.03, 0.77, 16.21], [-8.6, 3.16, 16.36], [-7.12, 0.82, 16.14], [-11.48, 3.28, 16.3], [-1.35, 5.85, 7.09], [-0.0, 8.18, 7.09], [-10.14, 5.85, 7.09], [-2.87, 8.28, 6.99], [-1.45, 9.1, 9.32], [-2.87, 6.66, 9.32], [-4.28, 9.1, 9.32], [-11.48, 6.63, 9.37], [-1.41, 5.82, 11.66], [0.0, 8.25, 11.66], [-10.08, 5.82, 11.66], [-2.87, 8.29, 11.66], [-1.47, 9.05, 13.98], [-2.91, 6.66, 14.01], [-4.25, 9.15, 14.08], [-11.45, 6.62, 13.95], [-1.35, 5.8, 16.12], [0.03, 8.3, 16.16], [-10.07, 5.84, 16.41], [-2.89, 8.22, 16.36], [-4.4, 2.68, 28.86], [-4.38, 5.17, 28.62], [-5.87, 0.66, 28.34], [-2.94, 0.66, 28.36], [-4.42, 8.08, 28.36], [-7.89, 8.56, 27.91], [-0.88, 8.58, 27.88], [-6.41, 6.48, 28.31], [-2.39, 6.53, 28.33], [-4.39, 9.59, 26.47], [-4.36, 2.25, 26.32], [-6.0, 7.45, 26.05], [-2.8, 7.46, 26.05], [-4.39, 5.09, 25.9], [-7.9, 5.4, 25.6], [-0.84, 5.46, 25.56], [-0.6, 8.25, 25.33], [-8.16, 8.33, 25.35], [-4.39, 6.93, 24.11], [-4.37, 9.54, 23.93], [-5.97, 4.93, 23.57], [-2.8, 4.95, 23.56], [-4.37, 2.48, 23.52], [-2.17, 7.78, 23.19], [-6.59, 7.79, 23.19], [-0.56, 5.7, 23.04], [-8.19, 5.79, 23.04], [-4.39, 4.2, 21.64], [-4.43, 6.87, 21.44], [-0.24, 7.17, 21.15], [-8.51, 7.2, 21.01], [-4.36, 9.7, 21.12], [-2.3, 5.12, 20.72], [-6.54, 5.04, 20.81], [-6.31, 8.19, 20.56], [-2.46, 8.09, 20.63], [-10.18, 6.31, 19.26], [-4.14, 3.58, 18.38], [-6.09, 9.74, 18.43], [-2.66, 9.52, 18.5], [-4.58, 7.42, 18.45], [-7.4, 7.31, 18.22], [-0.91, 7.35, 18.35], [-5.99, 5.2, 18.42], [-2.8, 5.71, 18.38], [-10.14, 7.66, 28.86], [-10.12, 0.2, 28.62], [-0.13, 5.63, 28.34], [-8.68, 5.63, 28.36], [-10.16, 3.11, 28.36], [-2.15, 3.59, 27.91], [-6.62, 3.61, 27.88], [-0.67, 1.51, 28.31], [-8.13, 1.56, 28.33], [-10.13, 4.62, 26.47], [-10.1, 7.22, 26.32], [-0.26, 2.48, 26.05], [-8.54, 2.49, 26.05], [-10.13, 0.12, 25.9], [-2.16, 0.43, 25.6], [-6.58, 0.49, 25.56], [-6.34, 3.28, 25.33], [-2.42, 3.35, 25.35], [-10.13, 1.96, 24.11], [-10.11, 4.56, 23.93], [-0.23, 9.9, 23.57], [-8.54, 9.92, 23.56], [-10.11, 7.46, 23.52], [-7.91, 2.81, 23.19], [-0.85, 2.82, 23.19], [-6.3, 0.75, 23.03], [-2.45, 0.8, 23.07], [-10.12, 9.17, 21.64], [-10.16, 1.9, 21.44], [-5.96, 2.19, 21.09], [-2.77, 2.23, 21.1], [-10.09, 4.74, 21.12], [-8.03, 0.14, 20.7], [-0.77, 0.08, 20.76], [-0.57, 3.21, 20.57], [-8.2, 3.11, 20.61], [-4.29, 1.32, 19.27], [-9.76, 8.52, 18.28], [-0.44, 4.68, 18.39], [-8.47, 4.64, 18.54], [-10.38, 2.41, 18.43], [-1.78, 2.23, 18.35], [-6.68, 2.45, 18.31], [-0.16, 0.16, 18.39], [-8.53, 0.81, 18.39]], "largest_force_eV_per_A": 0.049}, "notes_on_the_results": {"warnings": ["Alone, the slab of Pt₂Ge has rearranged, moving an atom of Pt by 1.5 Å. Its bare levels are that slab's, and the work is measured against it."]}, "run_times": ["structure search with the learned potential PET-MAD and D3 (170 atoms): 436 s on 16 vCPUs (AMD EPYC).", "r²SCAN+rVV10 relaxation of a slab in our DFT code, 3 runs (80 to 170 atoms): 141 to 689 s each on 16 vCPUs (AMD EPYC).", "r²SCAN+rVV10 single point of a slab in our DFT code (170 atoms): 224 s on 60 vCPUs (AMD EPYC).", "r²SCAN+rVV10 single point of a slab in our DFT code, 2 runs (80 to 90 atoms): 184 to 276 s each on 16 vCPUs (AMD EPYC)."]}